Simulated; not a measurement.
{"formula": "Sr2CoRu3Si4", "space_group": "P-4m2", "property": "plasma frequency and Fermi velocity", "method": {"name": "r²SCAN", "program": "The DFT code and BoltzTraP2 26.3.1", "known_error": "In our tests on 28 metals, its plasma frequencies missed the measured ones by 13% in the median and were mostly too high, most of all in the magnets Fe and FeSn, at 1.7 and 2.6 times the measured."}, "notes": ["BoltzTraP2 interpolated the bands from 288 irreducible k-points. The sums over the Fermi surface are at 300 K, without spin–orbit coupling. The plasma frequency is Drude's, unscreened. All electrons are taken to have one mean free path λ, which isn't calculated. Correlations that make electrons heavier are left out.", "The remaining notes are on the crystal's structure and ground state.", "r²SCAN puts the magnetic metals Cr, Fe and Co too low in energy beside many of their compounds, so one that has been made can seem unstable, most of all where that element is among its competing phases."], "structure": {"cell": {"a": 4.159, "c": 10.339}, "sites": [["Sr", "2g", 0, 0.5, 0.2485], ["Co", "1a", 0, 0, 0], ["Ru", "1b", 0.5, 0.5, 0], ["Ru", "1c", 0.5, 0.5, 0.5], ["Ru", "1d", 0, 0, 0.5], ["Si", "2g", 0, 0.5, 0.605], ["Si", "2g", 0, 0.5, 0.8971]], "relaxed_in": "r²SCAN", "starting_structure": "a calculated one, made by putting other elements into a structure from the Materials Project or the Crystallography Open Database and relaxing it with the learned potential PET-OMat"}, "values": {"plasma_frequency_eV": 3.26, "rms_fermi_velocity_1e5_m_per_s": 3.46, "resistivity_times_mean_free_path_1e-16_ohm_m2": 18.2, "lowest_plasma_frequency_eV": 3.04, "highest_plasma_frequency_eV": 3.66, "resistivity_times_mean_free_path_along_best_axis_1e-16_ohm_m2": 15.0, "resistivity_times_mean_free_path_along_worst_axis_1e-16_ohm_m2": 20.4}, "ground_state": {"method": "r²SCAN", "program": "dft", "energy_above_hull_meV_per_atom": 34, "magnetic_order": "none"}, "notes_on_the_results": {"notes": ["The plasma frequency is 3.04 eV in the ab plane and 3.66 along c, with a root mean square of 3.26. On their own k-mesh, these sums have 0.61 states per eV and atom at the Fermi level.", "The resistivity times λ is 20.4 × 10⁻¹⁶ Ω m² in the ab plane and 15.0 along c, with a harmonic mean of 18.2."]}, "run_times": {"this_property": ["r²SCAN single point with band energies (10 atoms, 256 k-points, bands at 50 k-points): 30 s on 4 vCPUs (AMD EPYC).", "r²SCAN single point with band energies, 4 runs (10 atoms, 256 k-points): from 18 s (bands at 288 k-points) to 21 s (bands at 320 k-points) on 16 vCPUs (AMD EPYC), summing to 78 s.", "BoltzTraP2, band interpolation and Boltzmann transport, 3 runs (10 atoms, 9 bands): from 4 s (126 irreducible k-points) to 5 s (288 irreducible k-points) on 4 vCPUs (AMD EPYC), summing to 14 s.", "Together these used 24 vCPU-minutes."]}}